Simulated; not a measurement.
{"formula": "Rb2TlMoCl6", "space_group": "P2_1/m", "property": "magnetic ground state among collinear orders", "method": {"name": "r²SCAN+U+rVV10 (U = 2.7 eV on Mo)", "program": "dft", "known_error": "On oxides and halides with a U in our tests, it told rightly whether a magnet has a net moment or is an antiferromagnet in 158 of 184, missed measured ordered moments by 0.3 μB on average, and gave an order to 10 of 11 that really have none. Its competing phases and elements may have used any of our builds. Put on one zero, their energies agreed within 0.13 meV per atom in nine of ten, but about one magnetic run in fifty ended in another state."}, "notes": ["The moments are spins alone, and a site's is that within a sphere whose radius is about 0.4 of its atom's shortest bond. That holds only a third to three quarters of a 4d or 5d ion's spin.", "The values with spin–orbit coupling rest on a further run, with no atom moved and the spins started along c. All the others leave it out."], "caution": "Some of these results are doubtful; see the notes after them.", "structure": {"cell": {"a": 8.014, "b": 7.188, "c": 10.774, "beta": 101.26}, "sites": [["Rb", "2e", 0.1792, 0.25, 0.0551], ["Rb", "2e", 0.2358, 0.25, 0.5144], ["Tl", "2e", 0.6749, 0.25, 0.219], ["Mo", "2e", 0.7938, 0.25, 0.7208], ["Cl", "2e", 0.765, 0.25, 0.9448], ["Cl", "2e", 0.824, 0.25, 0.4963], ["Cl", "4f", 0.0219, 0.0126, 0.7674], ["Cl", "4f", 0.4244, 0.5055, 0.3215]], "relaxed_in": "r²SCAN+U+rVV10 (U = 2.7 eV on Mo)", "starting_structure": "a calculated one from the Alexandria database"}, "values": {"magnetic_order": "antiferromagnetic", "kind_of_order_is_decided_in_this_method": true, "net_moment_μB_per_formula_unit": 0.0, "site_moments_μB": {"Mo": [2.14, -2.14]}, "with_spin_orbit": {"sizes_of_spin_moments_μB": {"Mo": 2.13}}, "without_it_on_the_same_k_points": {"sizes_of_spin_moments_μB": {"Mo": 2.14}}, "list_of_orders_from_another_structure_or_filling": [{"order": "spins opposed in none of the Mo–Mo pairs at 7.19 Å, none at 7.27 Å and all at 8.01 Å", "energy_meV_per_magnetic_atom": -2.5}, {"order": "spins opposed in none of the Mo–Mo pairs at 7.19 Å, half at 7.27 Å and half at 8.01 Å", "energy_meV_per_magnetic_atom": -2.3}, {"order": "spins opposed in none of the Mo–Mo pairs at 7.19 Å, all at 7.27 Å and none at 8.01 Å", "energy_meV_per_magnetic_atom": -2.2}, {"order": "the ground state's order (spins opposed in none of the Mo–Mo pairs at 7.19 Å, all at 7.27 Å and all at 8.01 Å)", "energy_meV_per_magnetic_atom": -1.6}, {"order": "spins opposed in all of the Mo–Mo pairs at 7.19 Å, half at 7.27 Å and half at 8.01 Å", "energy_meV_per_magnetic_atom": -1.5}, {"order": "parallel spins", "energy_meV_per_magnetic_atom": 0}]}, "ground_state": {"method": "r²SCAN+U+rVV10", "program": "dft", "energy_above_hull_meV_per_atom": 15}, "notes_on_the_results": {"notes": ["By their coarse meshes of k-points, the list's energies can be several meV off.", "The runs in the list of orders had another structure, spin state or filling of the orbitals than the ground state, so their energies don't measure the coupling of its spins.", "The crystal's relaxation began in space group Pmmn with 20 atoms in the primitive cell, and didn't keep that symmetry.", "Spins are opposed in all of the Mo–Mo pairs at 7.00 Å and in none at 7.19 Å. The spins form alternating (001) layers, 4.7 to 5.9 Å apart. With its spins parallel, the net moment is 3.00 μB per formula unit, which counts the spin outside the spheres too.", "This is the lowest state found from 13 collinear starts. The list's distances and energies, per Mo, are from rougher runs with fewer k-points, on one structure from earlier in the search, far from the final one. With the two compared states relaxed and with the full k-points, this state lies 0.6 meV per Mo below parallel spins. The order that is lowest in the list has no final run to set against this one, so the pattern of the opposed spins is in doubt.", "Parallel spins gain 171 meV per Mo by a distortion that changes the crystal's symmetry, to which an opposed order led, and the comparison allows for that.", "The gap in r²SCAN+U+rVV10 may be too narrow, but a U on Mo or W can also open a gap in a crystal that is really a metal."]}}